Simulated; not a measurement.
{"formula": "BaMgTe2", "space_group": "Pnma", "property": "effective masses", "method": {"name": "r²SCAN+rVV10 without spin–orbit coupling or phonons, as the bare bands' conductivity masses, averaged over each edge's carriers at 300 K", "program": "The DFT code and BoltzTraP2 26.3.1", "known_error": "In our tests against HSE06 with spin–orbit coupling, r²SCAN's mean masses were 8% off for the electrons of 12 semiconductors and 13% off for the holes of nine, which were mostly too light."}, "notes": ["A carrier's mass is the harmonic mean over directions.", "The distance to the next band is the least at one k-point, among the states within 0.1 eV of the edge.", "Spin–orbit coupling on its heavy atoms can change the masses markedly.", "Values are capped at 50 mₑ. A heavier mass is only rough, and the interpolation's noise can make it far too light.", "The remaining notes are on the crystal's structure and ground state.", "The gap in r²SCAN+rVV10 is typically 20 to 30% too narrow, by our tests.", "With spin–orbit coupling a gap in r²SCAN+rVV10 is usually too narrow, so it needn't be nearer the real one than the gap without."], "structure": {"cell": {"a": 8.009, "b": 4.632, "c": 14.987}, "sites": [["Ba", "4c", 0.1248, 0.25, 0.1408], ["Mg", "4c", 0.4112, 0.25, 0.8927], ["Te", "4c", 0.1259, 0.25, 0.7535], ["Te", "4c", 0.2201, 0.25, 0.4765]], "relaxed_in": "r²SCAN+rVV10", "starting_structure": "a calculated one from the Alexandria database"}, "values": {"electron_mass_mₑ": 0.44, "electron_masses_by_direction_mₑ": {"along c": 0.41, "along b": 0.42, "along a": 0.51}, "electron_density_of_states_mass_mₑ": 0.43, "effective_density_of_conduction_states_at_300_K_per_cm3": 7e+18, "conduction_bottom_at": "Γ", "distance_to_the_next_conduction_band_eV": 0.48, "hole_mass_mₑ": 0.52, "hole_masses_by_direction_mₑ": {"along a": 0.19, "along b": 2.5, "along c": "over 50"}, "hole_density_of_states_mass_mₑ": 1.9, "effective_density_of_valence_states_at_300_K_per_cm3": 6.5e+19, "valence_top_at": "Γ", "distance_to_the_next_valence_band_eV": 0.0}, "ground_state": {"method": "r²SCAN+rVV10", "program": "dft", "energy_above_hull_meV_per_atom": 37, "magnetic_order": "none"}, "notes_on_the_results": {"notes": ["Holes, whose edge lies at Γ: 0.19 mₑ along a, 2.51 along b and 53 along c, with a harmonic mean of 0.52. Their density-of-states mass, with all bands and valleys, is 1.89 mₑ. At the edge's own wavevector, the next band lies 0.02 eV lower. Among the states within 0.1 eV of the edge, that vertical distance falls to zero."]}, "run_times": {"this_property": ["r²SCAN+rVV10 single point with band energies, 6 runs (16 atoms, 24 k-points): from 14 s (bands at 30 k-points) to 44 s (bands at 320 k-points) on 16 vCPUs (AMD EPYC), summing to 3.1 min.", "BoltzTraP2, band interpolation and Boltzmann transport (16 atoms, 5 bands, 621 irreducible k-points): 13 s on 4 vCPUs (Intel Xeon).", "Together these used 50 vCPU-minutes."]}}